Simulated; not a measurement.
{"formula": "Rb3Mg2SnCl9", "space_group": "P-3m1", "property": "Mössbauer parameters", "of": {"nucleus": "119Sn"}, "method": {"name": "r²SCAN+rVV10", "program": "dft", "known_error": "In our tests its isomer shifts missed 27 measured ones by 0.12 mm/s on average, and its splittings were typically a quarter off, and too large for tin(II)."}, "notes": ["The parameters are for atoms at rest. Velocities are for the γ ray of 23.87 keV. The splitting has the sign of eQVzz, for the excited level's tabulated quadrupole moment Q of −132 mb (Stone, IAEA, INDC(NDS)-0833, 2021).", "The isomer shift is against CaSnO₃ or SnO₂, from the density at the nucleus by a straight line that is fitted to the measured shifts of 27 sites. How well it ranks similar crystals hasn't been tested.", "Spin–orbit coupling is left out, which can move the gradients at and beside Sn. In our tests it moved some heavy elements' by next to nothing, and Bi's in Bi₂Se₃ by over half.", "The remaining notes are on the crystal's structure and ground state.", "The gap of a halide in r²SCAN+rVV10 is typically 25 to 35% too narrow, by our tests."], "structure": {"cell": {"a": 7.248, "c": 8.997}, "sites": [["Rb", "1a", 0, 0, 0], ["Rb", "2d", "1/3", "2/3", 0.3273], ["Mg", "2d", "1/3", "2/3", 0.8475], ["Sn", "1b", 0, 0, 0.5], ["Cl", "3e", 0.5, 0, 0], ["Cl", "6i", 0.1748, 0.8252, 0.6842]], "relaxed_in": "r²SCAN+rVV10", "starting_structure": "a calculated one from the Alexandria database"}, "values": {"sites": {"Sn": {"isomer_shift_mm_per_s": 4.41, "quadrupole_splitting_mm_per_s": 0.07, "Vzz_1e21_V_per_m2": -0.9, "asymmetry": 0, "Vzz_axis": "along c"}}}, "ground_state": {"method": "r²SCAN+rVV10", "program": "dft", "energy_above_hull_meV_per_atom": 33, "magnetic_order": "none"}, "notes_on_the_results": {"notes": ["By Löwdin's projections, Sn's valence shell holds 1.94 s and 1.35 p electrons, of which the p orbital along the axis of Vzz holds 0.46 electrons, and the two across it 0.45 each on average. These counts move charge from anions to cations, so they compare only between sites with like neighbours, and to about 0.03 electron. In our tests an imbalance of under 0.2 electron followed the gradient poorly. In a few test crystals an s electron was worth about +3.6 mm/s of shift, and a p electron −0.4."]}, "run_times": {"this_property": ["r²SCAN+rVV10 single point with electric field gradients (15 atoms, 5×5×5 k-mesh): 32 s on 4 vCPUs (Intel Xeon).", "r²SCAN+rVV10 single point (15 atoms, 5×5×5 k-mesh): 36 s on 4 vCPUs (Intel Xeon).", "Together these used 4.5 vCPU-minutes."]}}